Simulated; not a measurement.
{"formula": "Rb2MoSe4", "space_group": "Pnma", "property": "large polarons", "method": {"name": "r²SCAN+rVV10, by Fröhlich's model and Feynman's solution of it, from the band masses, the Born charges and the vibrations at Γ, with the response to a field in r²SCAN", "program": "dft", "known_error": "In our tests on six simple semiconductors and halides, the electrons' coupling lay within 20% of the value that follows from measurements in five (listed by Devreese, arXiv:cond-mat/0004497) and was half of it in CuCl (whose measured phonon we took from memory), and holes, edges of d or f bands and compounds of Pb, Bi or Po weren't tested."}, "notes": ["Spin–orbit coupling is left out. Where an edge is made of the levels of Se, other than s levels, it can change that carrier's mass severalfold, and the other values change with the mass.", "Masses are in electron masses, at the polar phonons' energy from each band edge, and α is the Fröhlich coupling. The model leaves out short-range forces, which can trap a carrier whatever its α.", "The remaining notes are on the crystal's structure and ground state.", "The gap in r²SCAN+rVV10 is typically 20 to 30% too narrow, by our tests."], "caution": "Some of these results are doubtful; see the notes after them.", "values": {"electron_frohlich_coupling": null, "electron_polaron_binding_meV": null, "electron_polaron_mass_m_e": null, "hole_frohlich_coupling": null, "hole_polaron_binding_meV": null, "hole_polaron_mass_m_e": null, "mean_longitudinal_polar_phonon_meV": null}, "structure": {"cell": {"a": 9.979, "b": 7.208, "c": 12.709}, "sites": [["Rb", "4c", 0.0454, 0.25, 0.1583], ["Rb", "4c", 0.3393, 0.25, 0.889], ["Mo", "4c", 0.249, 0.25, 0.5732], ["Se", "4c", 0.2133, 0.25, 0.3934], ["Se", "4c", 0.477, 0.25, 0.6131], ["Se", "8d", 0.1477, 0.5074, 0.6454]], "relaxed_in": "r²SCAN+rVV10", "starting_structure": "a calculated one from the Materials Project"}, "ground_state": {"method": "r²SCAN+rVV10", "program": "dft", "energy_above_hull_meV_per_atom": 0, "magnetic_order": "none"}, "notes_on_the_results": {"notes": ["A polar vibration is so soft that the coupling depends on small errors in the forces. The lowest polar one lies at 29 cm⁻¹, and its kinetic energy is 53% Se, 31% Rb and 16% Mo. Adding (2.5 meV)² to the square of each vibration's energy changes the coupling by more than our limit of 8%.", "ε∞ is 5.25 and ε₀ is 8.04, and 1/ε∞ − 1/ε₀, as a mean over directions, is 0.0661. The longitudinal polar modes that screen most lie between 7 and 45 meV. One mean stands for them only roughly. Of all this, only ε∞ counts as a value.", "Electrons, at Γ: the conductivity mass is 0.88, and α uses ⟨√m⟩² = 0.93. Summed over the polar modes, α is 2.11, and with a mean phonon of 14 meV the length √(ħ/2mω) is 17.3 Å. The polaron is bound by 29.7 meV, and its mass is 1.4. None of these numbers for the electrons counts as a value, since they rest on that soft vibration.", "Holes, at Γ: the conductivity mass is 1.1, and α uses ⟨√m⟩² = 1.2. Summed over the polar modes, α is 2.45, and with a mean phonon of 14 meV the length √(ħ/2mω) is 15.0 Å. The polaron is bound by 34.4 meV, and its mass is 2.0. With the band's anisotropy, the coupling is taken to add to the polaron's mass as α = 2.97 would in a round band. By direction and band, the masses run from about 0.53 to 2.3 or more, so one mass stands for them only roughly. None of these numbers for the holes counts as a value, since they rest on that soft vibration.", "With so narrow a calculated gap, ε∞ and a light band's mass can be far off, and the polarons' values with them."]}, "run_times": {"this_property": ["r²SCAN+rVV10 finite-difference Γ-point phonons with their ground state (28 atoms, 36 k-points): 18 min on 16 vCPUs (Intel Xeon).", "r²SCAN DFPT permittivity and Born charges with their ground state (28 atoms, 36 k-points, further k-points of its own for the field's response): 4.0 min on 16 vCPUs (Intel Xeon).", "r²SCAN+rVV10 single point with band energies (28 atoms, 12 k-points, bands at 56 k-points): 57 s on 16 vCPUs (Intel Xeon).", "Together these used 6.2 vCPU-hours."]}}